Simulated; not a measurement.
{"formula": "Ta2PtC", "space_group": "R-3m", "property": "orbital make-up of the electronic states", "method": {"name": "r²SCAN, with Löwdin's projections of the states", "program": "our DFT code", "known_error": "In our tests on 61 crystals, our DFT code and VASP agreed within 0.05 eV on a centre and 1 point on a share nine times in ten, but another choice of orbitals often changes a share by 10 to 60% of itself, and typically moves a centre by 0.1 eV, or by 0.3 for an early metal's d and 0.7 for a metal's p."}, "notes": ["Our DFT code projects the states on free atoms' orbitals, made orthogonal by Löwdin's method, and our own script averages over energy, so counts and shares are approximate.", "A shell's centre is the mean energy of the middle 80% of its filled states, over all its element's atoms, and its marks are the means around their 10% and 90% points. Its count includes its share of the bonds, so a formally empty shell has one too.", "Energies are from the Fermi level, and states are counted down to −12 eV, or −17 for Ta 5d and C 2p. A shell may have gaps between its marks, so its centre is a mean and needn't be a level. Weight in a distant band can pull a mark far out, and the centre too.", "Densities of states are of both spins, and are converged to about 5%, except beside narrow peaks and in dips. Those at the Fermi level are averaged over about 0.1 eV, so beside a steep edge they take in its tail.", "The rest of the states lies in shells that aren't named, such as most elements' outer s, or in no orbital, as between the atoms. Most metals' empty p shells aren't projected on, so their neighbours' counts and shares take in part of that weight.", "These states are calculated without spin–orbit coupling, which would split Pt 5d and Ta 5d."], "structure": {"cell": {"a": 3.087, "c": 20.611}, "sites": [["Ta", "6c", 0, 0, 0.2264], ["Pt", "3a", 0, 0, 0], ["C", "3b", 0, 0, 0.5]], "relaxed_in": "r²SCAN", "starting_structure": "a calculated one from the Alexandria database"}, "values": {"filled_shells": {"Ta 5d": {"electrons_per_atom": 3.8, "centre_eV": -3.8, "lower_mark_eV": -8.5, "upper_mark_eV": -0.7}, "Pt 5d": {"electrons_per_atom": 8.9, "centre_eV": -3.75, "lower_mark_eV": -5.3, "upper_mark_eV": -1.5}, "C 2p": {"electrons_per_atom": 3.3, "centre_eV": -5.32, "lower_mark_eV": -7.3, "upper_mark_eV": -3.3}}, "states_at_the_fermi_level_per_eV_per_atom": 0.61, "mean_states_per_eV_per_atom_in_ranges_from_the_fermi_level": {"−1.5 to 0 eV": 0.52, "−0.3 to 0 eV": 0.53, "0 to 0.3 eV": 0.54, "0 to 1.5 eV": 0.48}, "shares_at_the_fermi_level_percent": {"Ta 5d": 53, "Pt 5d": 28, "C 2p": 3, "the rest": 16}, "states_at_the_fermi_level_per_eV_per_atom_of_its_element": {"Ta 5d": 0.65, "Pt 5d": 0.69, "C 2p": 0.08}}, "ground_state": {"method": "r²SCAN", "program": "our DFT code", "energy_above_hull_meV_per_atom": 102, "magnetic_order": "none"}, "notes_on_the_results": {"notes": ["Within 1.5 eV of the Fermi level the density of states, per eV and atom and averaged over about 0.1 eV, is highest (0.66) at −1.10 eV. Within 1.5 eV of the Fermi level it is lowest (0.32) at +0.45 eV."]}, "run_times": {"this_property": ["Our DFT code, r²SCAN single point with density of states (4 atoms, 13×13×13 k-mesh, 25×25×25 k-mesh for the density of states): 14 s on 16 vCPUs (AMD EPYC)."]}}